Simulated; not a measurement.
{"formula": "Ba2Mn2O5", "space_group": "Pbam", "property": "magnetic ground state among collinear orders", "method": {"name": "r²SCAN+U (U = 1.7 eV on Mn)", "program": "dft", "known_error": "On oxides and halides with a U in our tests, it told rightly whether a magnet has a net moment or is an antiferromagnet in 158 of 184, missed measured ordered moments by 0.3 μB on average, and gave an order to 10 of 11 that really have none. Its competing phases and elements may have used one too. Put on one zero, their energies agreed within 0.13 meV per atom in nine of ten, but about one magnetic run in fifty ended in another state."}, "notes": ["The moments are spins alone, and a site's is that within a sphere whose radius is about 0.4 of its atom's shortest bond.", "A label such as O3 counts that element's sites, in the structure's order.", "In our tests on oxides, the gap in r²SCAN with a U missed measured ones by 0.5 eV on average, and was about as often too wide as too narrow."], "caution": "Some of these results are doubtful; see the notes after them.", "values": {"magnetic_order": "antiferromagnetic", "kind_of_order_is_decided_in_this_method": true, "net_moment_μB_per_formula_unit": 0.0, "site_moments_μB": {"Mn": [3.23, -3.23], "O3": [0.05, -0.05]}, "list_of_orders": [{"order": "spins opposed in none of the Mn–Mn pairs at 3.89 Å, all at 3.96 Å and none at 3.98 Å", "energy_meV_per_magnetic_atom": -10.7}, {"order": "the ground state's order (spins opposed in all of the Mn–Mn pairs at 3.89 Å, all at 3.96 Å and none at 3.98 Å)", "energy_meV_per_magnetic_atom": -9.3}, {"order": "spins opposed in all of the Mn–Mn pairs at 3.89 Å, none at 3.96 Å and none at 3.98 Å", "energy_meV_per_magnetic_atom": -1.4}, {"order": "parallel spins", "energy_meV_per_magnetic_atom": 0}, {"order": "spins opposed in all of the Mn–Mn pairs at 3.89 Å, all at 3.96 Å and all at 3.98 Å", "energy_meV_per_magnetic_atom": 66}]}, "structure": {"cell": {"a": 5.757, "b": 11.357, "c": 3.884}, "sites": [["Ba", "4g", 0.2431, 0.1316, 0], ["Mn", "4h", 0.2288, 0.872, 0.5], ["O", "2b", 0, 0, 0.5], ["O", "4g", 0.2373, 0.3887, 0], ["O", "4h", 0.0193, 0.2642, 0.5]], "relaxed_in": "r²SCAN+U (U = 1.7 eV on Mn)", "starting_structure": "a guess, made by putting other elements into another crystal's structure, and relaxing or resizing it with learned potentials"}, "ground_state": {"method": "r²SCAN+U", "program": "dft", "energy_above_hull_meV_per_atom": 22}, "notes_on_the_results": {"notes": ["By their coarse meshes of k-points, the list's energies can be several meV off.", "The crystal lies 22 meV per atom above another structure of this formula, one from our own calculations in space group Ama2.", "Spins are opposed in all of the Mn–Mn pairs at 3.88 Å and in all at 3.92 Å. The pairs that O bridges at over 140° are Mn–O–Mn at 3.88 Å (164°) and 3.92 Å (180°), all opposed; and Mn–O–Mn at 4.00 Å (173°), all parallel.", "This is the lowest state found from 13 collinear starts. The list's distances and energies, per Mn, are from rougher runs with fewer k-points, on the structure relaxed from parallel spins. With the two compared states relaxed and with the full k-points, this state lies 18.4 meV per Mn below parallel spins. The order that is lowest in the list has no final run to set against this one, so the pattern of the opposed spins is in doubt. In rougher runs, whose k-points may differ, another magnetic order has nearly the lowest one's energy, and a gap in r²SCAN+U that is about 1.0 eV narrower. The list leaves out further states, from +34 up.", "The electrons with a U may settle in several states, and this is the lowest that a search found in this cell."]}}